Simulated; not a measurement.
{"material": "Cr₃Ga on CdS(0001)", "family": "metallic compounds on III–V and II–VI semiconductors", "design": {"semiconductor": "CdS", "face": "(0001)", "contact": "Cr3Ga"}, "name": "Cr₃Ga on CdS(0001)", "semiconductor": "CdS", "semiconductor_face": "(0001)", "contact": "Cr3Ga", "contact_structure": "relaxed from COD 1524415", "contact_space_group": "Pm-3n", "spin": "none, so any magnetic order is left out", "terminating_element": null, "segregated_element": null, "method": "Periodic cells of alternating semiconductor and contact, each with two interfaces and its own orientation of the contact, which takes the strain. The learned potential PET-MAD chose each cell's endings and arrangement. Our DFT code then relaxed all but the semiconductor's middle in r²SCAN (PAW, 480 eV). A barrier joins r²SCAN's Fermi level to the bulk's HSE06 band edges through the electrostatic potential in that middle, with spin–orbit coupling in the valence edge. It is the named face's, and the interface energy is the mean of that face's and the opposite one's. The interface energy is against the bulk semiconductor and the strained contact, whose strain energy is the learned potential's, at the chemical potentials given, which are in the middle of any range that is left free, and against the pure element for any added atoms. That with no reservoir has each cell at the potentials that favour it least, of those that the two crystals allow. A relaxation has settled once its forces are under 0.12 eV/Å and the next step promises under 0.03 eV, or once they are under 0.35 eV/Å and two steps have gained under 0.03 eV.", "check_against_measurements": {"summary": "This method failed its comparison with measurements on such contacts. Against 47 published barriers of cleanly laid contacts on III–V crystals, nearly all pure metals and two on an antimony-covered face, it was 0.30 eV off (root mean square), and 0.19 eV too low on average. The difference between two contacts on one crystal was 0.22 eV off, which is worse than the 0.17 eV of predicting none, though the difference between two semiconductors under one metal did beat that. These compounds, the ordered alloys and interface energies are unchecked. So these values are this method's, and aren't known to be a real contact's.", "properties": {}}, "notes": ["with one cell, the barrier is that of the arrangement found, and another search could give a different one", "on this polar face the barrier is rough, as the potential's slope in the semiconductor's middle is followed in a straight line to the face", "every interface is clean and at 0 K; the search lets the outer 3 to 4 Å of each crystal mix, which for a reactive metal can take up most or all of the contact, as that may be only 11 Å thick", "the search is short and can miss the lowest arrangement, and the barriers have no image lowering or band bending", "the k-mesh is shifted to leave out the zone's centre, so states at a band's very edge aren't sampled; a negative barrier means that the Fermi level lies in the band, and its size is rough", "VASP supplied the band edges' small steps from the k-mesh to the true extrema, and the spin–orbit shift", "the search could add or remove outer atoms, so the element that meets the contact needn't be the one that usually ends this face", "the comparison with measurements above has no II–VI crystal; in a separate one, electron barriers on ZnS, ZnTe and CdTe were nearly 0.4 eV too low"], "caution": "Some of these results are doubtful; see the notes after them.", "electron_barrier_eV": -0.32, "hole_barrier_eV": 2.48, "hse06_band_gap_eV": 2.16, "interface_energy_J_per_m2": 1.17, "interface_energy_with_no_reservoir_J_per_m2": 1.74, "values_are": "means over the cells", "cells_without_a_result": 0, "barrier_standard_error_eV": 0.14, "barrier_standard_error_is": "from the 0.14 eV by which such a contact's cells usually scatter", "chemical_potentials_against_the_elements_eV": {"Cd": -0.81, "S": -0.81, "Cr": -0.03, "Ga": -0.1}, "cells": [{"contact_face": "(111)", "contact_strains_percent": [-1.1, -1.1], "area_angstrom2": 105.4, "formula": "Cd47Cr99Ga30S56", "electron_barrier_eV": -0.32, "hole_barrier_eV": 2.48, "interface_energy_J_per_m2": 1.17, "rough_electron_barrier_at_the_opposite_face_eV": 0.6, "k_mesh": [4, 4, 1], "largest_force_eV_per_angstrom": 0.062, "relaxation_settled": true, "thickest_mixed_layer_angstrom": 0.0, "contact_atoms": 129, "contact_atoms_over_3.6_angstrom_from_the_semiconductors": 86, "structure_from_the_learned_potential": {"lattice_angstrom": [[-2.085, 10.835, 0.0], [-8.341, -7.223, 0.0], [4.548, -1.838, 39.319]], "species": ["Cr", "Cr", "Cr", "Cr", "Cr", "Cr", "Cr", "Cr", "Cr", "Ga", "Ga", "Ga", "Cr", "Cr", "Cr", "Cr", "Cr", "Cr", "Cr", "Cr", "Cr", "Ga", "Ga", "Ga", "Cr", "Cr", "Cr", "Cr", "Cr", "Cr", "Cr", "Cr", "Cr", "S", "S", "S", "S", "S", "S", "Cd", "Cd", "Cd", "Cd", "Cd", "S", "S", "S", "S", "S", "S", "S", "Cd", "Cd", "Cd", "Cd", "Cd", "Cd", "Cd", "S", "S", "S", "S", "S", "S", "S", "Cd", "Cd", "Cd", "Cd", "Cd", "Cd", "Cd", "S", "S", "S", "S", "S", "S", "S", "Cd", "Cd", "Cd", "Cd", "Cd", "Cd", "Cd", "S", "S", "S", "S", "S", "S", "S", "Cd", "Cd", "Cd", "Cd", "Cd", "Cd", "Cd", "S", "S", "S", "S", "S", "S", "S", "Cd", "Cd", "Cd", "Cd", "Cd", "Cd", "Cd", "S", "S", "S", "S", "S", "S", "S", "Cd", "Cd", "Cd", "Cd", "Cd", "Cd", "Cd", "S", "S", "S", "S", "S", "S", "S", "S", "Cr", "Cr", "Cr", "Cr", "Cr", "Cr", "Cr", "Cr", "Cr", "Ga", "Ga", "Ga", "Cr", "Cr", "Cr", "Cr", "Cr", "Cr", "Cr", "Cr", "Cr", "Ga", "Ga", "Ga", "Cr", "Cr", "Cr", "Cr", "Cr", "Cr", "Cr", "Cr", "Cr", "Ga", "Ga", "Ga", "Cr", "Cr", "Cr", "Cr", "Cr", "Cr", "Cr", "Cr", "Cr", "Ga", "Ga", "Ga", "Cr", "Cr", "Cr", "Cr", "Cr", "Cr", "Cr", "Cr", "Cr", "Ga", "Ga", "Ga", "Cr", "Cr", "Cr", "Cr", "Cr", "Cr", "Cr", "Cr", "Cr", "Ga", "Ga", "Ga", "Cr", "Cr", "Cr", "Cr", "Cr", "Cr", "Cr", "Cr", "Cr", "Ga", "Ga", "Ga", "Cr", "Cr", "Cr", "Cr", "Cr", "Cr", "Cr", "Cr", "Cr", "Ga", "Ga", "Ga"], "cartesian_positions_angstrom": [[-4.18, -1.836, -16.145], [-2.081, 4.187, -16.158], [-1.533, 1.569, -16.155], [-5.799, 2.143, -16.15], [-7.886, -3.868, -16.143], [-7.785, 0.368, -16.141], [-3.724, 8.174, -16.15], [-8.337, 2.976, -16.139], [-5.72, 6.394, -16.138], [-4.533, 4.251, -15.592], [-2.442, 10.263, -15.559], [-6.614, -1.785, -15.526], [-3.357, 2.17, -14.83], [-3.3, 6.305, -14.818], [-9.024, -1.743, -14.816], [-9.63, 0.935, -14.812], [-6.91, 4.252, -14.795], [-2.766, -0.537, -14.792], [-5.372, 0.279, -14.77], [-7.463, -5.747, -14.756], [-5.482, -3.88, -14.718], [-1.054, 3.028, -14.048], [-5.254, 7.852, -14.037], [-7.295, 1.84, -14.01], [-2.99, 4.564, -13.636], [-2.932, 8.733, -13.62], [-7.697, -0.58, -13.602], [-4.977, 2.788, -13.608], [-1.43, 0.564, -13.599], [-5.551, 5.385, -13.592], [-9.267, 3.353, -13.568], [-5.098, -1.445, -13.532], [-7.14, -3.228, -13.487], [-1.75, 6.626, -13.034], [-3.822, 0.723, -13.028], [-7.933, 5.369, -13.0], [-2.482, 10.206, -11.966], [-4.476, 4.25, -11.906], [-6.684, -1.607, -11.881], [-4.576, 7.184, -11.459], [-1.615, 3.529, -11.394], [-7.91, 1.235, -11.355], [-4.117, -1.096, -10.966], [-7.062, -4.157, -10.878], [-8.354, 0.152, -9.054], [-6.316, 3.552, -9.076], [-4.2, 7.211, -8.97], [-2.081, 3.64, -8.928], [0.001, 0.044, -8.953], [-4.149, -0.042, -8.759], [-6.252, -3.645, -8.629], [-2.047, 6.088, -8.1], [-4.284, 2.49, -8.091], [-6.372, -1.124, -8.054], [-6.213, 5.828, -8.048], [-1.946, -1.192, -8.026], [-8.37, 2.566, -8.012], [-8.445, -4.913, -7.97], [-8.341, -4.816, -5.5], [-2.085, 6.019, -5.5], [-6.256, -1.204, -5.5], [-8.341, 2.408, -5.5], [-2.085, -1.204, -5.5], [-4.17, 2.408, -5.5], [-6.256, 6.019, -5.5], [-6.256, -3.612, -4.666], [-8.341, 0.0, -4.666], [-4.17, 0.0, -4.666], [-6.256, 3.612, -4.666], [0.0, 0.0, -4.666], [-2.085, 3.612, -4.666], [-4.17, 7.223, -4.666], [-6.256, -3.612, -2.112], [-8.341, 0.0, -2.112], [-4.17, 0.0, -2.112], [-6.256, 3.612, -2.112], [0.0, 0.0, -2.112], [-2.085, 3.612, -2.112], [-4.17, 7.223, -2.112], [-8.341, -4.816, -1.277], [-2.085, 6.019, -1.277], [-6.256, -1.204, -1.277], [-8.341, 2.408, -1.277], [-2.085, -1.204, -1.277], [-4.17, 2.408, -1.277], [-6.256, 6.019, -1.277], [-8.341, -4.816, 1.277], [-2.085, 6.019, 1.277], [-6.256, -1.204, 1.277], [-8.341, 2.408, 1.277], [-2.085, -1.204, 1.277], [-4.17, 2.408, 1.277], [-6.256, 6.019, 1.277], [-6.256, -3.612, 2.112], [-8.341, 0.0, 2.112], [-4.17, 0.0, 2.112], [-6.256, 3.612, 2.112], [0.0, 0.0, 2.112], [-2.085, 3.612, 2.112], [-4.17, 7.223, 2.112], [-6.256, -3.612, 4.666], [-8.341, 0.0, 4.666], [-4.17, 0.0, 4.666], [-6.256, 3.612, 4.666], [0.0, 0.0, 4.666], [-2.085, 3.612, 4.666], [-4.17, 7.223, 4.666], [-8.341, -4.816, 5.5], [-2.085, 6.019, 5.5], [-6.256, -1.204, 5.5], [-8.341, 2.408, 5.5], [-2.085, -1.204, 5.5], [-4.17, 2.408, 5.5], [-6.256, 6.019, 5.5], [-6.345, -1.158, 8.019], [-8.248, 2.458, 8.019], [-4.169, 2.3, 8.021], [-8.338, -4.82, 8.109], [-6.172, 5.97, 8.146], [-2.084, 6.115, 8.145], [-2.166, -1.258, 8.147], [-2.112, 3.646, 8.664], [-10.442, 3.563, 8.671], [-6.209, -3.609, 8.678], [-4.17, 7.219, 9.124], [-4.266, -0.064, 8.906], [-6.155, 3.557, 8.911], [-8.342, 0.112, 8.91], [-3.14, 3.664, 11.001], [-5.668, -2.709, 11.006], [-9.925, 2.659, 11.006], [-4.58, 0.12, 11.587], [-8.011, 0.311, 11.587], [-6.133, 3.185, 11.589], [-4.166, 7.222, 11.955], [-8.331, -4.814, 12.145], [-6.552, -1.207, 12.597], [-3.994, 2.146, 12.597], [-8.18, 2.676, 12.598], [-4.417, 4.792, 12.6], [-4.045, -2.172, 12.603], [-1.928, 8.213, 12.604], [-6.141, -3.915, 12.784], [-1.864, 3.85, 12.784], [-0.302, 0.066, 12.784], [-9.06, -1.245, 13.218], [-6.958, 4.866, 13.221], [-2.715, -0.011, 13.219], [-3.591, 8.691, 13.824], [-3.173, 5.997, 13.824], [-5.716, 6.98, 13.826], [-5.705, 2.652, 13.866], [-5.258, 0.01, 13.865], [-7.77, 0.945, 13.867], [-7.3, -6.047, 13.921], [-1.571, 2.131, 13.923], [-7.781, -3.307, 13.923], [-5.53, -2.377, 14.625], [-3.503, 3.611, 14.626], [-9.701, 2.373, 14.626], [-7.473, 3.338, 15.227], [-3.78, 1.198, 15.229], [-7.48, -0.931, 15.228], [-5.417, 5.092, 15.245], [-1.686, 7.198, 15.248], [-3.292, -1.459, 15.246], [-1.216, 0.254, 15.299], [-5.853, -4.803, 15.301], [-1.241, 4.545, 15.3], [-6.245, 1.203, 15.873], [-8.331, -4.816, 15.903], [-4.16, 7.223, 15.846], [-8.676, 1.175, 16.548], [-2.428, 2.391, 16.556], [-4.498, -3.632, 16.551], [-9.187, 3.914, 16.557], [-2.936, 5.133, 16.554], [-5.008, -0.889, 16.548], [-2.963, 9.327, 16.554], [-5.052, 3.319, 16.55], [-7.124, -2.7, 16.557], [-2.778, 0.004, 17.251], [-6.942, 4.801, 17.25], [-9.015, -1.203, 17.252], [-2.617, 7.504, 17.882], [-4.701, 1.498, 17.884], [-6.775, -4.519, 17.892], [-0.507, 0.909, 17.892], [-4.684, 5.742, 17.882], [-6.759, -0.283, 17.885], [-7.272, 2.388, 17.886], [-1.025, 3.602, 17.893], [-3.09, -2.421, 17.884], [-9.718, 2.397, 18.524], [-3.471, 3.612, 18.524], [-5.543, -2.404, 18.522], [-1.723, -1.218, 19.202], [-5.892, 3.602, 19.205], [-7.976, -2.416, 19.207], [-2.249, 1.51, 19.209], [-6.412, 6.327, 19.201], [-8.498, 0.304, 19.206], [-4.34, -0.303, 19.207], [-8.512, 4.508, 19.208], [-2.258, 5.714, 19.206], [-6.242, 1.204, 19.89], [-8.333, -4.819, 19.886], [-4.157, 7.216, 19.894], [-3.997, -2.11, 20.523], [-8.171, 2.709, 20.526], [-1.924, 3.91, 20.532], [-3.97, 2.12, 20.534], [-6.061, -3.901, 20.52], [-1.889, 8.136, 20.529], [-0.326, -0.023, 20.528], [-4.492, 4.791, 20.537], [-6.585, -1.22, 20.524], [-2.767, -0.01, 21.163], [-6.931, 4.816, 21.158], [-9.03, -1.206, 21.162], [-5.182, -0.01, 21.85], [-7.265, -6.039, 21.837], [-3.102, 6.007, 21.868], [-5.716, 2.729, 21.856], [-7.811, -3.286, 21.84], [-3.639, 8.738, 21.864], [-7.822, 0.888, 21.853], [-1.577, 2.088, 21.848], [-5.726, 6.905, 21.864], [-9.717, 2.398, 22.535], [-3.459, 3.611, 22.563], [-5.543, -2.41, 22.519]]}, "structure_relaxed_in_r2scan": {"lattice_angstrom": [[-2.085, 10.835, 0.0], [-8.341, -7.223, 0.0], [4.547, -1.827, 39.36]], "species": ["Cr", "Cr", "Cr", "Cr", "Cr", "Cr", "Cr", "Cr", "Cr", "Ga", "Ga", "Ga", "Cr", "Cr", "Cr", "Cr", "Cr", "Cr", "Cr", "Cr", "Cr", "Ga", "Ga", "Ga", "Cr", "Cr", "Cr", "Cr", "Cr", "Cr", "Cr", "Cr", "Cr", "S", "S", "S", "S", "S", "S", "Cd", "Cd", "Cd", "Cd", "Cd", "S", "S", "S", "S", "S", "S", "S", "Cd", "Cd", "Cd", "Cd", "Cd", "Cd", "Cd", "S", "S", "S", "S", "S", "S", "S", "Cd", "Cd", "Cd", "Cd", "Cd", "Cd", "Cd", "S", "S", "S", "S", "S", "S", "S", "Cd", "Cd", "Cd", "Cd", "Cd", "Cd", "Cd", "S", "S", "S", "S", "S", "S", "S", "Cd", "Cd", "Cd", "Cd", "Cd", "Cd", "Cd", "S", "S", "S", "S", "S", "S", "S", "Cd", "Cd", "Cd", "Cd", "Cd", "Cd", "Cd", "S", "S", "S", "S", "S", "S", "S", "Cd", "Cd", "Cd", "Cd", "Cd", "Cd", "Cd", "S", "S", "S", "S", "S", "S", "S", "S", "Cr", "Cr", "Cr", "Cr", "Cr", "Cr", "Cr", "Cr", "Cr", "Ga", "Ga", "Ga", "Cr", "Cr", "Cr", "Cr", "Cr", "Cr", "Cr", "Cr", "Cr", "Ga", "Ga", "Ga", "Cr", "Cr", "Cr", "Cr", "Cr", "Cr", "Cr", "Cr", "Cr", "Ga", "Ga", "Ga", "Cr", "Cr", "Cr", "Cr", "Cr", "Cr", "Cr", "Cr", "Cr", "Ga", "Ga", "Ga", "Cr", "Cr", "Cr", "Cr", "Cr", "Cr", "Cr", "Cr", "Cr", "Ga", "Ga", "Ga", "Cr", "Cr", "Cr", "Cr", "Cr", "Cr", "Cr", "Cr", "Cr", "Ga", "Ga", "Ga", "Cr", "Cr", "Cr", "Cr", "Cr", "Cr", "Cr", "Cr", "Cr", "Ga", "Ga", "Ga", "Cr", "Cr", "Cr", "Cr", "Cr", "Cr", "Cr", "Cr", "Cr", "Ga", "Ga", "Ga"], "cartesian_positions_angstrom": [[-4.203, -1.837, -16.172], [-2.099, 4.19, -16.184], [-1.543, 1.549, -16.184], [-5.789, 2.133, -16.18], [-7.871, -3.866, -16.168], [-7.8, 0.342, -16.182], [-3.72, 8.161, -16.178], [-8.351, 2.972, -16.179], [-5.73, 6.369, -16.16], [-4.543, 4.234, -15.591], [-2.444, 10.254, -15.565], [-6.616, -1.786, -15.508], [-3.36, 2.17, -14.825], [-3.313, 6.285, -14.825], [-9.019, -1.738, -14.84], [-9.651, 0.926, -14.836], [-6.908, 4.238, -14.808], [-2.744, -0.534, -14.796], [-5.366, 0.266, -14.772], [-7.45, -5.78, -14.768], [-5.51, -3.885, -14.729], [-1.044, 3.018, -14.11], [-5.267, 7.844, -14.094], [-7.3, 1.83, -14.082], [-3.009, 4.511, -13.64], [-2.937, 8.71, -13.635], [-7.71, -0.57, -13.603], [-5.01, 2.798, -13.578], [-1.406, 0.551, -13.603], [-5.528, 5.383, -13.596], [-9.26, 3.333, -13.581], [-5.11, -1.482, -13.513], [-7.175, -3.193, -13.464], [-1.765, 6.613, -13.045], [-3.805, 0.712, -13.047], [-7.929, 5.357, -13.02], [-2.484, 10.161, -11.962], [-4.465, 4.256, -11.901], [-6.697, -1.574, -11.872], [-4.643, 7.198, -11.483], [-1.565, 3.536, -11.439], [-7.967, 1.27, -11.362], [-4.077, -1.15, -10.988], [-7.092, -4.193, -10.913], [-8.346, 0.162, -9.018], [-6.3, 3.568, -9.063], [-4.19, 7.23, -8.975], [-2.062, 3.655, -8.94], [0.028, 0.075, -8.885], [-4.136, -0.016, -8.787], [-6.222, -3.624, -8.674], [-2.046, 6.096, -8.117], [-4.253, 2.505, -8.117], [-6.342, -1.111, -8.07], [-6.197, 5.854, -8.064], [-1.949, -1.175, -8.044], [-8.344, 2.565, -8.015], [-8.412, -4.857, -7.98], [-8.341, -4.816, -5.5], [-2.085, 6.019, -5.5], [-6.256, -1.204, -5.5], [-8.341, 2.408, -5.5], [-2.085, -1.204, -5.5], [-4.17, 2.408, -5.5], [-6.256, 6.019, -5.5], [-6.256, -3.612, -4.666], [-8.341, 0.0, -4.666], [-4.17, 0.0, -4.666], [-6.256, 3.612, -4.666], [0.0, 0.0, -4.666], [-2.085, 3.612, -4.666], [-4.17, 7.223, -4.666], [-6.256, -3.612, -2.112], [-8.341, 0.0, -2.112], [-4.17, 0.0, -2.112], [-6.256, 3.612, -2.112], [0.0, 0.0, -2.112], [-2.085, 3.612, -2.112], [-4.17, 7.223, -2.112], [-8.341, -4.816, -1.277], [-2.085, 6.019, -1.277], [-6.256, -1.204, -1.277], [-8.341, 2.408, -1.277], [-2.085, -1.204, -1.277], [-4.17, 2.408, -1.277], [-6.256, 6.019, -1.277], [-8.341, -4.816, 1.277], [-2.085, 6.019, 1.277], [-6.256, -1.204, 1.277], [-8.341, 2.408, 1.277], [-2.085, -1.204, 1.277], [-4.17, 2.408, 1.277], [-6.256, 6.019, 1.277], [-6.256, -3.612, 2.112], [-8.341, 0.0, 2.112], [-4.17, 0.0, 2.112], [-6.256, 3.612, 2.112], [0.0, 0.0, 2.112], [-2.085, 3.612, 2.112], [-4.17, 7.223, 2.112], [-6.256, -3.612, 4.666], [-8.341, 0.0, 4.666], [-4.17, 0.0, 4.666], [-6.256, 3.612, 4.666], [0.0, 0.0, 4.666], [-2.085, 3.612, 4.666], [-4.17, 7.223, 4.666], [-8.341, -4.816, 5.5], [-2.085, 6.019, 5.5], [-6.256, -1.204, 5.5], [-8.341, 2.408, 5.5], [-2.085, -1.204, 5.5], [-4.17, 2.408, 5.5], [-6.256, 6.019, 5.5], [-6.344, -1.167, 8.004], [-8.258, 2.467, 8.003], [-4.154, 2.309, 8.003], [-8.337, -4.816, 8.084], [-6.15, 5.968, 8.124], [-2.089, 6.133, 8.123], [-2.176, -1.267, 8.124], [-2.096, 3.669, 8.694], [-10.465, 3.57, 8.698], [-6.195, -3.628, 8.699], [-4.166, 7.223, 9.174], [-4.267, -0.057, 8.931], [-6.154, 3.552, 8.93], [-8.336, 0.114, 8.93], [-3.149, 3.656, 11.015], [-5.667, -2.701, 11.015], [-9.911, 2.659, 11.014], [-4.574, 0.108, 11.575], [-8.023, 0.308, 11.574], [-6.126, 3.192, 11.575], [-4.162, 7.231, 11.978], [-8.329, -4.815, 12.104], [-6.569, -1.215, 12.596], [-3.987, 2.133, 12.591], [-8.172, 2.688, 12.592], [-4.441, 4.755, 12.583], [-4.069, -2.135, 12.585], [-1.877, 8.214, 12.578], [-6.176, -3.957, 12.753], [-1.807, 3.839, 12.756], [-0.32, 0.114, 12.753], [-9.064, -1.224, 13.236], [-6.94, 4.854, 13.233], [-2.735, -0.022, 13.232], [-3.596, 8.69, 13.828], [-3.176, 6.001, 13.823], [-5.718, 6.974, 13.83], [-5.7, 2.648, 13.879], [-5.267, 0.01, 13.878], [-7.771, 0.95, 13.879], [-7.296, -6.048, 13.911], [-1.575, 2.127, 13.912], [-7.784, -3.304, 13.913], [-5.53, -2.393, 14.6], [-3.49, 3.623, 14.598], [-9.719, 2.379, 14.597], [-7.474, 3.324, 15.231], [-3.79, 1.204, 15.238], [-7.469, -0.925, 15.24], [-5.414, 5.087, 15.254], [-1.688, 7.201, 15.256], [-3.296, -1.461, 15.248], [-1.213, 0.246, 15.296], [-5.854, -4.798, 15.298], [-1.243, 4.542, 15.299], [-6.246, 1.204, 15.893], [-8.333, -4.821, 15.894], [-4.163, 7.222, 15.845], [-8.681, 1.191, 16.554], [-2.433, 2.398, 16.552], [-4.503, -3.626, 16.547], [-9.187, 3.91, 16.552], [-2.938, 5.129, 16.55], [-5.018, -0.896, 16.559], [-2.957, 9.327, 16.549], [-5.04, 3.317, 16.559], [-7.126, -2.701, 16.552], [-2.778, 0.004, 17.255], [-6.944, 4.801, 17.256], [-9.017, -1.199, 17.259], [-2.62, 7.501, 17.894], [-4.704, 1.498, 17.903], [-6.782, -4.53, 17.903], [-0.513, 0.913, 17.901], [-4.689, 5.742, 17.891], [-6.758, -0.283, 17.901], [-7.272, 2.383, 17.906], [-1.017, 3.601, 17.901], [-3.092, -2.422, 17.893], [-9.725, 2.4, 18.529], [-3.467, 3.617, 18.527], [-5.549, -2.414, 18.523], [-1.727, -1.213, 19.212], [-5.892, 3.608, 19.22], [-7.982, -2.415, 19.216], [-2.248, 1.512, 19.216], [-6.412, 6.325, 19.212], [-8.501, 0.309, 19.227], [-4.342, -0.307, 19.22], [-8.51, 4.51, 19.221], [-2.254, 5.719, 19.218], [-6.241, 1.206, 19.921], [-8.335, -4.821, 19.908], [-4.158, 7.219, 19.913], [-4.012, -2.109, 20.531], [-8.18, 2.712, 20.544], [-1.933, 3.906, 20.543], [-3.969, 2.124, 20.545], [-6.065, -3.902, 20.532], [-1.886, 8.136, 20.544], [-0.329, -0.029, 20.542], [-4.497, 4.785, 20.548], [-6.588, -1.225, 20.534], [-2.77, -0.008, 21.174], [-6.934, 4.821, 21.179], [-9.034, -1.211, 21.183], [-5.184, -0.015, 21.878], [-7.268, -6.038, 21.866], [-3.106, 6.02, 21.899], [-5.715, 2.736, 21.888], [-7.815, -3.291, 21.869], [-3.648, 8.736, 21.898], [-7.825, 0.888, 21.88], [-1.578, 2.09, 21.87], [-5.719, 6.91, 21.895], [-9.721, 2.398, 22.572], [-3.459, 3.612, 22.589], [-5.556, -2.416, 22.543]]}}], "notes_on_the_results": {"notes": ["in cell 1 the two interfaces together are rich in the semiconductor's anions, as the search could choose among a face's endings and add atoms; a real contact with fewer to draw on could have another barrier", "at electron barriers under 0.18 eV the Fermi level is inside r²SCAN's own conduction band, whose electrons may hold the barrier up", "the search could add or remove atoms at the chemical potentials given, as if from a reservoir, and the interface energy includes what that gained; had the two crystals been their only source, with pure elements left over, the same cells would give 1.74 J/m², or less if those elements reacted in turn", "the calculated gap is 0.2 to 0.4 eV narrower than the measured one"]}, "run_times": ["structure search with the learned potential PET-MAD (232 atoms): 1,230 s on 16 vCPUs (AMD EPYC).", "r²SCAN relaxation in our DFT code (232 atoms): 423 s on 60 vCPUs (AMD EPYC).", "r²SCAN single point in our DFT code (232 atoms): 2,502 s on 60 vCPUs (AMD EPYC)."]}